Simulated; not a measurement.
{"formula": "C8H24Cl6N2Re", "space_group": "Fm-3m", "property": "Bader charges", "method": {"name": "r²SCAN+rVV10, with Bader's analysis of the density", "program": "our DFT code", "known_error": "In our tests on over 100 crystals, our DFT code's and VASP's mean charges of an element differed by 0.01 e in the median, and by about 0.3 e at most, in perchlorates, where our DFT code's match a calculation with all the electrons."}, "notes": ["A Bader charge is not an oxidation state: in a salt it's usually smaller, and in an alloy it also counts how the atoms share the space.", "Our own script averages the atoms' charges, and gives any maximum of the density on a bond between two like atoms of a non-metal or metalloid to those atoms.", "The values leave out spin–orbit coupling.", "The remaining notes are on the crystal's structure and ground state.", "Without a U, the gap in r²SCAN+rVV10 of a compound with moments on an open d shell can be several times too narrow.", "With spin–orbit coupling a gap in r²SCAN+rVV10 is usually too narrow, so it needn't be nearer the real one than the gap without.", "The magnetic orders were compared without spin–orbit coupling, which is strong on Re, and can change which is lowest.", "r²SCAN+rVV10 can choose the wrong magnetic order, or give one to a crystal that really has none."], "caution": "The crystal's structure or ground state is in some doubt; see the notes after the results.", "structure": {"cell": {"a": 12.864}, "sites": [["N", "8c", 0.25, 0.25, 0.25], ["H", "96k", 0.1348, 0.1348, 0.2668], ["Re", "4a", 0, 0, 0], ["C", "32f", 0.317, 0.317, 0.317], ["Cl", "24e", 0.1839, 0, 0]], "relaxed_in": "r²SCAN+rVV10", "starting_structure": "a measured one from the Crystallography Open Database"}, "values": {"mean_charges_e": {"N": -1.06, "H": 0.09, "Re": 1.85, "C": 0.22, "Cl": -0.59}, "mean_basin_volumes_Å3": {"N": 7.3, "H": 6.3, "Re": 13.4, "C": 9.6, "Cl": 31.9}}, "ground_state": {"method": "r²SCAN+rVV10", "program": "our DFT code", "energy_above_hull_meV_per_atom": 100, "magnetic_order": "ferromagnetic", "kind_of_order_is_decided_in_this_method": false}, "notes_on_the_results": {"notes": ["The basins leave out 16% of the cell, where the density is under 0.001 electrons per bohr³.", "The remaining notes are on the crystal's structure and ground state.", "The magnetic order is undecided, since the lowest states are too close to rank with confidence. The spins lie 9.1 Å or more apart and hardly couple, so they would be paramagnetic at all but the lowest temperatures."]}, "run_times": {"this_property": ["Our DFT code, r²SCAN+rVV10 single point with Bader charges (41 atoms, 4×4×4 k-mesh, spin-polarised): 21 s on 16 vCPUs (AMD EPYC)."]}}